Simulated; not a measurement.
{"formula": "La2Zr2O7", "space_group": "Fd-3m", "property": "the elastic constants, and the bulk, shear and Young's moduli", "method": {"name": "small strains, starting from the crystal as relaxed in BEEF-vdW", "program": "VASP 6.6.1", "run_in": "BEEF-vdW", "as_run": ["VASP strained the relaxed crystal, in BEEF-vdW."], "in_general": "The cell is strained slightly along each independent direction, its atoms are relaxed, and the elastic constants are read from the stresses, in the ground state's own method and magnetic order. The moduli are Hill's means for a dense polycrystal at 0 K. They say how a perfect crystal gives at first, and nothing of when it yields or breaks. Our DFT code, VASP or ABINIT gives the forces and stresses, and our own scripts fit the constants to them. Outside our DFT code they also relax the atoms, and they correct VASP's stress for its cutoff."}, "notes": ["VASP strained the relaxed crystal, in BEEF-vdW."], "structure": {"origin_choice": 2, "cell": {"a": 10.896}, "sites": [["La", "16c", 0, 0, 0], ["Zr", "16d", 0.5, 0.5, 0.5], ["O", "8a", 0.125, 0.125, 0.125], ["O", "48f", 0.4189, 0.125, 0.125]], "relaxed_in": "BEEF-vdW", "starting_structure": "a measured one from the Crystallography Open Database"}, "values": {"bulk_modulus_in_GPa": 153, "shear_modulus_in_GPa": 82, "Young's_modulus_in_GPa": 209}, "notes_on_the_results": {"notes": ["Elastic constants in GPa (atoms relaxed under strains of about 1%): C₁₁ = 258, C₁₂ = 99.7, C₄₄ = 84.0.", "A polycrystal, by Hill's mean: bulk modulus 153 GPa, shear modulus 82.0 GPa, Young's modulus 209 GPa, Poisson's ratio 0.27."]}, "run_times": {"this_calculation": ["The learned potential PET-OMat, finite-difference Hessian to precondition DFT's relaxation, 2 runs (22 atoms): 10 to 11 s each on 4 vCPUs (AMD EPYC).", "VASP, BEEF-vdW relaxation in a fixed cell for the elastic constants, 2 runs (22 atoms, 4×4×4 k-mesh, 3 steps): 9.9 to 14 min each on 32 vCPUs (AMD EPYC).", "Together these used 13 vCPU-hours."]}}